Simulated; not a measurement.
{"formula": "SrMnGa3", "space_group": "Pm-3m", "property": "magnetic moments under pressure", "method": {"name": "r²SCAN, from cells of slightly less and more volume with the shape and atoms relaxed, at 0 K", "program": "dft", "known_error": "In our tests of r²SCAN on three strongly magnetic metals, the net moment's fall with pressure was within 12% of the measured one in two of them, but three times too small in YFe₂, and in 29 crystals whose d ln m/d ln V was 1 or more, another meta-GGA found no magnetic order in half, and typically differed by a factor of two in the rest."}, "notes": ["The remaining notes are on the crystal's structure and ground state.", "r²SCAN can give a metal moments that are too large, or that the real one lacks, and can choose the wrong order."], "values": {"log_moment_slope_with_log_volume": 1.66, "hydrostatic_bulk_modulus_GPa": 58.2}, "structure": {"cell": {"a": 4.73}, "sites": [["Sr", "1a", 0, 0, 0], ["Mn", "1b", 0.5, 0.5, 0.5], ["Ga", "3c", 0, 0.5, 0.5]], "relaxed_in": "r²SCAN", "starting_structure": "a calculated one from the Alexandria database"}, "ground_state": {"method": "r²SCAN", "program": "dft", "energy_above_hull_meV_per_atom": 103, "magnetic_order": "antiferromagnetic"}, "notes_on_the_results": {"notes": ["With 2% less and more volume (steps of 0.02 in ln V), and the shape and atoms relaxed, in the same magnetic order, the pressure changes by +1.22 and −1.11 GPa, which is a bulk modulus of 58.2 GPa.", "The integral of the spin density's size, which is 0.63 μB per atom, changes by −3.33% when squeezed and by +3.31% when stretched, so d ln m/d ln V is 1.66."]}, "run_times": {"this_property": ["r²SCAN relaxation in a fixed cell, 3 runs (10 atoms, 6×6×6 k-mesh, spin-polarised, 1 step): 5 to 6 s each on 16 vCPUs, summing to 16 s."]}}